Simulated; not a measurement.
{"stack_from_the_bottom_up": "Cu(111) | Ir(111), with about 50% of the two first planes' atoms exchanged", "subject": "The electrical resistance and the adhesion of a join of two conductors whose first planes are mixed, as at the floor of a via in a chip's wiring.", "series": ["Joins of Cu(111) and Ir(111) (what changes is the share of the two first planes' atoms that have changed places)"], "method": {"structure": "Plane-wave PAW r²SCAN in our DFT code, at 0 K, with a smooth cutoff centred on 570 eV and no spin–orbit coupling. The slab has 124 atoms and 74 Å², with vacuum beyond it and a dipole correction. Its crystals share one plane lattice, at which each bulk was relaxed along the normal. Each lead's outer planes keep that bulk's spacing, and the upper ones move as one block. The rest was relaxed with 12 k-points in the plane and 0.2 eV of Gaussian smearing, without spin.", "search": "The learned potentials PET-MAD-XS and PET-MAD proposed forms, in 360 relaxations and short anneals. Those varied each crystal's translation and twin, and the number of each lead's atoms at its face (by whole formula units), which come from or go to its bulk. 2 of 2 independent searches ended within 0.01 J/m² of PET-MAD's lowest. r²SCAN relaxed 6 forms, and in the lowest 6 pairs of atoms were exchanged at random between the two first planes, of 12 and 12 atoms. That was done three times, and the lowest after relaxation is given. The mixing is imposed, and needn't be stable. The faces, their orientation and the repeat were chosen.", "resistance": "Landauer transmission at zero bias between two semi-infinite perfect crystals, from plane-wave PAW DFT in our DFT code, in r²SCAN, PBEsol, LAK (the meta-GGA of Lebeda, Aschebrock and Kümmel) and PBEsol+SOC (with spin–orbit coupling), all on one structure. The junction's potential comes from a slab of 249 atoms, with about 15 Å or more of each crystal, k-points that span 38 Å or more, a Gaussian smearing of 0.1 eV and no search for lower electronic states. Each crystal's potential comes from a bulk run of its own. The plane waves fade out smoothly around 570 eV in r²SCAN, 360 eV in PBEsol, 570 eV in LAK and 360 eV in PBEsol+SOC. The conductance per area, G, is averaged over the electrons' energies at 300 K, with the atoms at rest, and is summed over 74 inequivalent k-points in r²SCAN, on a fixed mesh of 12×12. With G₁ and G₂ the perfect crystals' ballistic conductances, the specific resistance is 1/G − (1/G₁ + 1/G₂)/2, a formula that takes the arriving electrons' directions to be randomised. 1 fΩ m² is 10⁻¹⁵ Ω m².", "adhesion": "The work of adhesion parts two materials. A bare lead is left with a perfect, pure face, for which any atoms come from or go to its bulk. So it includes the energy of unmixing. Each half keeps the stack's plane lattice, and was shaken and relaxed by r²SCAN, with no search for reconstructions. The energies are single points with 24 k-points and 0.15 eV of smearing, extrapolated to none, each with a search for lower electronic states, which tries other magnetic orders in r²SCAN only. PBEsol and RPBE use r²SCAN's structures, scaled evenly to their own mean volume of the two leads."}, "checks_and_errors": {"resistance": "This method missed its lab check. On sharp joins of 27 pairs of elemental metals, the main method differed from the resistances measured in cold, mostly sputtered multilayers by a factor of 1.8 on average, with 16 too high, and several off by over threefold. A magnet counted by a quarter of the sum of its two spins' resistances. Without the 4 pairs that mix most in those samples the mean factor was 1.6. Where two pairs' measurements differ by over 75%, it ordered them rightly 83% of the time. Through a layer of h-BN it was many orders of magnitude under the one measurement, whose transferred sheet may not have been in clean contact. We found no usable measurement for a conducting liner, a residue or a compound's join. As a second code, SIESTA with TBtrans repeated 88 of our smaller junctions in PBEsol, on the same structures and by the same formula. Of those, 53 had a liner or residue, and 81 were drawn at random. It gave no result on 2 more. It hadn't finished 2 more. Our DFT code's whole resistance differed from SIESTA's by a median 1.9%, and by at most 17%.", "adhesion": "Works of adhesion missed our lab check, on 12 similar pairs, nearly all with Cu. Clean cells at 0 K differed from the measurements, most of which were made hot, by 99% of their size on average (10 too high).", "our_tests_of_these_stacks": "In 12 stacks, longer leads with refined k-points moved the resistance by under 4%, but by 9% through graphene. In eight, denser k-points moved the work by under 1%. The other samples show how much the arrangement matters.", "limits": "Each arrangement is one small periodic patch. A small repeat has no widely spaced misfit dislocations, and fixes the crystals' orientation and strain."}, "layers_in_r²SCAN": {"lower Cu": {"crystal": "fcc", "surface_cells": 13, "principal_strains_in_the_plane_percent": [1.7, 1.7], "strain_along_the_normal_percent": -1.2}, "upper Ir": {"crystal": "fcc", "surface_cells": 12, "principal_strains_in_the_plane_percent": [-1.6, -1.6], "strain_along_the_normal_percent": 0.8, "least_angle_between_its_closest_rows_and_those_of_the_crystal_below_deg": 16}, "atoms_added_to_the_lower_and_the_upper_lead's_perfect_face": [-1, 0]}, "resistance": {"by_method": {"r²SCAN": {"specific_resistance_fOhm_m2": 0.79, "conductance_per_fOhm_m2": 0.6687, "perfect_crystal's_ballistic_conductance_per_fOhm_m2": {"lower Cu": 1.11, "upper Ir": 1.96}, "percent_of_channels_reflected": {"lower Cu": 39.8, "upper Ir": 65.8}, "percent_that_must_reflect_for_want_of_a_channel_at_the_same_wavevector_of_this_cell": {"lower Cu": 0.0, "upper Ir": 43.0}, "change_in_the_resistance_on_every_other_k_point_percent": -0.3}, "PBEsol": {"specific_resistance_fOhm_m2": 0.786, "conductance_per_fOhm_m2": 0.6717, "perfect_crystal's_ballistic_conductance_per_fOhm_m2": {"lower Cu": 1.11, "upper Ir": 1.99}, "percent_of_channels_reflected": {"lower Cu": 39.4, "upper Ir": 66.2}, "percent_that_must_reflect_for_want_of_a_channel_at_the_same_wavevector_of_this_cell": {"lower Cu": 0.0, "upper Ir": 44.0}, "change_in_the_resistance_on_every_other_k_point_percent": -1.2}, "LAK": {"specific_resistance_fOhm_m2": 0.812, "conductance_per_fOhm_m2": 0.657, "perfect_crystal's_ballistic_conductance_per_fOhm_m2": {"lower Cu": 1.11, "upper Ir": 1.92}, "percent_of_channels_reflected": {"lower Cu": 40.9, "upper Ir": 65.8}, "percent_that_must_reflect_for_want_of_a_channel_at_the_same_wavevector_of_this_cell": {"lower Cu": 0.0, "upper Ir": 42.0}, "change_in_the_resistance_on_every_other_k_point_percent": -0.3}, "PBEsol+SOC": {"specific_resistance_fOhm_m2": 0.811, "conductance_per_fOhm_m2": 0.654, "perfect_crystal's_ballistic_conductance_per_fOhm_m2": {"lower Cu": 1.11, "upper Ir": 1.87}, "percent_of_channels_reflected": {"lower Cu": 41.0, "upper Ir": 65.1}, "percent_that_must_reflect_for_want_of_a_channel_at_the_same_wavevector_of_this_cell": {"lower Cu": 0.0, "upper Ir": 41.0}, "change_in_the_resistance_on_every_other_k_point_percent": 0.0}}, "range_across_methods_as_percent_of_their_mean": 3.2, "what_it_adds_to_a_via_of_10_by_10_nm_in_r²SCAN_ohm": 7.9, "specific_resistance_if_the_join_scattered_every_electron_at_random_from_r²SCAN's_leads_fOhm_m2": 0.705}, "adhesion": {"lower Cu | upper Ir": {"work_of_adhesion_J_m2": {"r²SCAN": 3.12, "PBEsol": 3.22, "RPBE": 2.27}, "work_functions_of_the_parted_faces_in_r²SCAN_eV": {"lower half": 4.77, "upper half": 5.59}}}, "other_samples": [{"r²SCAN_energy_over_the_given_form_J_m2": 0.082, "r²SCAN_specific_resistance_fOhm_m2": 0.868}, {"r²SCAN_energy_over_the_given_form_J_m2": 0.187, "r²SCAN_specific_resistance_fOhm_m2": 1.0}], "bonds_and_charges_in_r²SCAN": {"lower Cu | upper Ir": {"pairs_of_the_two_materials": {"Cu-Ir": {"shortest_A": 2.42, "within_3.28_A": {"per_nm2": 115.6, "mean_A": 2.71}}}, "atoms_at_the_interface": {"lower Cu": {"Cu": {"atoms": 12, "mean_bader_charge_e": 0.21}}, "upper Ir": {"Ir": {"atoms": 12, "mean_bader_charge_e": -0.22}}}}, "the leads' deeper relaxed planes": {"lower Cu": {"Cu": {"atoms": 26, "mean_bader_charge_e": 0.03}}, "upper Ir": {"Ir": {"atoms": 24, "mean_bader_charge_e": -0.03}}}, "net_bader_charge_e_per_nm2": {"lower Cu": 4.4, "upper Ir": -4.4}}, "structure": {"about": "The relaxed slab. Its first 26 atoms and its next 24 are perfect crystal, which the lower and the upper lead continue.", "cell_A": [[9.2675, 0.0, 0.0], [-4.6338, 8.0259, 0.0], [0.0, 0.0, 33.0]], "atoms_A": [["Cu", 4.99, 4.116, 8.54], ["Cu", 4.277, 6.585, 8.54], ["Cu", 8.198, 1.029, 8.54], ["Cu", -1.782, 3.498, 8.54], ["Cu", -2.495, 5.968, 8.54], ["Cu", 1.426, 0.412, 8.54], ["Cu", 0.713, 2.881, 8.54], ["Cu", 0.0, 5.351, 8.54], ["Cu", -0.713, 7.82, 8.54], ["Cu", 3.208, 2.264, 8.54], ["Cu", 2.495, 4.733, 8.54], ["Cu", 1.782, 7.203, 8.54], ["Cu", 5.703, 1.646, 8.54], ["Cu", 3.921, 5.145, 6.5], ["Cu", 3.208, 7.614, 6.5], ["Cu", 7.129, 2.058, 6.5], ["Cu", 6.416, 4.527, 6.5], ["Cu", -3.564, 6.997, 6.5], ["Cu", 0.356, 1.441, 6.5], ["Cu", -0.356, 3.91, 6.5], ["Cu", -1.069, 6.38, 6.5], ["Cu", 2.852, 0.823, 6.5], ["Cu", 2.139, 3.293, 6.5], ["Cu", 1.426, 5.762, 6.5], ["Cu", 5.347, 0.206, 6.5], ["Cu", 4.634, 2.675, 6.5], ["Ir", 4.351, 1.788, 23.599], ["Ir", 2.034, 3.126, 23.599], ["Ir", -0.282, 4.464, 23.599], ["Ir", -2.599, 5.801, 23.599], ["Ir", 4.351, 7.139, 23.599], ["Ir", 6.668, 0.451, 23.599], ["Ir", 6.668, 3.126, 23.599], ["Ir", 4.351, 4.464, 23.599], ["Ir", 2.034, 5.801, 23.599], ["Ir", -0.282, 7.139, 23.599], ["Ir", 2.034, 0.451, 23.599], ["Ir", -0.282, 1.788, 23.599], ["Ir", 5.896, 1.788, 25.838], ["Ir", 3.579, 3.126, 25.838], ["Ir", 1.262, 4.464, 25.838], ["Ir", -1.055, 5.801, 25.838], ["Ir", -3.372, 7.139, 25.838], ["Ir", 8.213, 0.451, 25.838], ["Ir", -1.055, 3.126, 25.838], ["Ir", 5.896, 4.464, 25.838], ["Ir", 3.579, 5.801, 25.838], ["Ir", 1.262, 7.139, 25.838], ["Ir", 3.579, 0.451, 25.838], ["Ir", 1.262, 1.788, 25.838], ["Cu", 6.999, 2.142, 12.603], ["Cu", 6.324, 4.536, 12.696], ["Cu", -3.53, 7.023, 12.633], ["Cu", 0.328, 1.573, 12.595], ["Cu", -0.411, 3.948, 12.697], ["Cu", -0.994, 6.325, 12.661], ["Cu", 2.871, 0.705, 12.683], ["Cu", 2.108, 3.261, 12.69], ["Cu", 1.525, 5.759, 12.677], ["Cu", 5.441, 0.111, 12.433], ["Cu", 4.508, 2.535, 12.555], ["Cu", 3.92, 5.128, 12.58], ["Cu", 3.315, 7.76, 12.547], ["Cu", 6.01, 3.103, 10.572], ["Cu", 5.338, 5.57, 10.584], ["Cu", 0.044, 0.026, 10.555], ["Cu", -0.738, 2.489, 10.583], ["Cu", -1.454, 4.921, 10.612], ["Cu", -2.12, 7.378, 10.583], ["Cu", 1.809, 1.844, 10.606], ["Cu", 1.055, 4.299, 10.626], ["Cu", 0.357, 6.722, 10.542], ["Cu", 4.261, 1.193, 10.54], ["Cu", 3.53, 3.702, 10.571], ["Cu", 2.848, 6.196, 10.578], ["Cu", 6.804, 0.641, 10.517], ["Ir", 5.215, 3.114, 14.824], ["Ir", 2.76, 4.502, 14.8], ["Ir", 4.371, 4.428, 16.93], ["Ir", 0.527, 0.431, 14.771], ["Ir", 5.103, 0.436, 14.805], ["Ir", 2.032, 0.471, 16.941], ["Ir", 5.112, 5.782, 14.772], ["Ir", 2.706, 7.08, 14.828], ["Ir", -2.591, 5.775, 16.955], ["Ir", 4.338, 7.144, 16.925], ["Ir", 6.622, 0.406, 16.928], ["Ir", 4.339, 1.81, 16.938], ["Ir", 1.26, 1.803, 19.141], ["Ir", -1.047, 3.122, 19.159], ["Ir", 5.909, 4.46, 19.142], ["Ir", 3.575, 5.795, 19.146], ["Ir", 1.252, 7.137, 19.151], ["Ir", 3.575, 0.461, 19.135], ["Ir", 3.574, 3.138, 19.146], ["Ir", 1.249, 4.461, 19.169], ["Ir", -1.053, 5.802, 19.138], ["Ir", -3.37, 7.153, 19.12], ["Ir", 8.2, 0.445, 19.137], ["Ir", 5.898, 1.785, 19.138], ["Ir", 2.81, 1.789, 21.378], ["Ir", 0.491, 3.125, 21.381], ["Ir", -1.816, 4.465, 21.384], ["Ir", 5.129, 5.803, 21.371], ["Ir", 2.805, 7.141, 21.384], ["Ir", 5.129, 0.452, 21.389], ["Ir", 5.126, 3.134, 21.382], ["Ir", 2.807, 4.468, 21.388], ["Ir", 0.495, 5.802, 21.378], ["Ir", -1.823, 7.139, 21.385], ["Ir", 0.494, 0.455, 21.381], ["Ir", 7.441, 1.788, 21.372], ["Cu", -0.303, 7.078, 16.922], ["Cu", 2.778, 1.864, 14.808], ["Cu", 0.517, 3.115, 14.824], ["Cu", -1.757, 4.439, 14.841], ["Cu", 1.974, 3.152, 16.944], ["Cu", -0.28, 4.436, 16.946], ["Cu", 7.563, 1.797, 14.872], ["Cu", -0.263, 1.824, 16.94], ["Cu", 6.781, 3.106, 16.948], ["Cu", 0.394, 5.725, 14.837], ["Cu", -1.8, 7.15, 14.792], ["Cu", 1.946, 5.731, 16.99]]}, "run_times": ["r²SCAN relaxation of a bulk crystal, in our DFT code, 2 runs (1 atoms): 6 s each on 8 vCPUs (AMD EPYC).", "r²SCAN relaxation of the bulk crystals on their common plane lattice, in our DFT code (1 atoms): 20 s on 8 vCPUs (AMD EPYC).", "search for the stack's forms with the learned potentials PET-MAD-XS and PET-MAD, 2 runs (125 atoms): 450 to 560 s each on 16 vCPUs (AMD EPYC, Intel Xeon).", "r²SCAN relaxation of the stack, in our DFT code, 6 runs (123 to 125 atoms): 26 to 41 s each on one H200.", "r²SCAN single point of a strained bulk crystal, in our DFT code (1 atoms): 21 s on 8 vCPUs (AMD EPYC).", "r²SCAN relaxation of the stack, in our DFT code, 3 runs (124 atoms): 1,143 to 2,410 s each on 16 vCPUs (AMD EPYC).", "r²SCAN single point, in our DFT code, 3 runs (124 atoms): 95 to 107 s each on one H100.", "r²SCAN relaxation of one of the parted halves, in our DFT code (65 atoms): 12 s on one H200.", "r²SCAN single point, in our DFT code (65 atoms): 35 s on one H200.", "PBEsol relaxation of a bulk crystal, in our DFT code, 2 runs (1 atoms): 5 s each on 8 vCPUs (AMD EPYC).", "PBEsol single point, in our DFT code, 2 runs (60 to 65 atoms): 310 to 638 s each on 16 vCPUs (AMD EPYC, Intel Xeon).", "RPBE relaxation of a bulk crystal, in our DFT code, 2 runs (1 atoms): 5 s each on 8 vCPUs (AMD EPYC).", "RPBE single point, in our DFT code, 2 runs (60 to 65 atoms): 376 to 751 s each on 16 vCPUs (AMD EPYC, Intel Xeon).", "r²SCAN relaxation of one of the parted halves, in our DFT code (60 atoms): 596 s on 16 vCPUs (Intel Xeon).", "r²SCAN single point, in our DFT code (60 atoms): 1,859 s on 16 vCPUs (Intel Xeon).", "PBEsol single point, in our DFT code (124 atoms): 57 s on one H100.", "RPBE single point, in our DFT code (124 atoms): 55 s on one H100.", "PBEsol single point of a strained bulk crystal, in our DFT code (1 atoms): 12 s on 16 vCPUs (AMD EPYC).", "RPBE single point of a strained bulk crystal, in our DFT code (1 atoms): 11 s on 16 vCPUs (AMD EPYC).", "r²SCAN transmission in our DFT code, 3 runs (249 atoms): 209 to 249 s each on one H100.", "PBEsol transmission in our DFT code (249 atoms): 111 s on one H100.", "LAK transmission in our DFT code (249 atoms): 186 s on one H100.", "PBEsol+SOC transmission in our DFT code (249 atoms): 732 s on one H100."]}